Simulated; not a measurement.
{"formula": "Eu5Pb3", "space_group": "I4/mcm", "property": "plasma frequency and Fermi velocity", "method": {"name": "r²SCAN", "program": "The DFT code and BoltzTraP2 26.3.1", "known_error": "In our tests on 28 metals, its plasma frequencies missed the measured ones by 13% in the median and were mostly too high, most of all in the magnets Fe and FeSn, at 1.7 and 2.6 times the measured."}, "notes": ["BoltzTraP2 interpolated the bands from 2486 irreducible k-points. The sums over the Fermi surface are at 300 K, without spin–orbit coupling. The plasma frequency is Drude's, unscreened. All electrons are taken to have one mean free path λ, which isn't calculated. Correlations that make electrons heavier are left out.", "These are the figures of the magnetic order that is given, and can change much with that order.", "The remaining notes are on the crystal's structure and ground state.", "r²SCAN puts Eu's filled 4f levels too high, which narrows the gap of a compound of divalent Eu or closes it, and its volume can be 5% too small.", "r²SCAN can choose the wrong magnetic order in a metal."], "caution": "Some of these results are doubtful; see the notes after them.", "structure": {"cell": {"a": 12.92, "c": 6.461}, "sites": [["Eu", "4b", 0, 0.5, 0.25], ["Eu", "16k", 0.0848, 0.2175, 0], ["Pb", "4a", 0, 0, 0.25], ["Pb", "8h", 0.1585, 0.6585, 0]], "relaxed_in": "r²SCAN", "starting_structure": "a measured one from the Crystallography Open Database"}, "values": {"plasma_frequency_eV": 1.24, "rms_fermi_velocity_1e5_m_per_s": 1.07, "resistivity_times_mean_free_path_1e-16_ohm_m2": 51.1, "lowest_plasma_frequency_eV": 0.6, "highest_plasma_frequency_eV": 1.98, "resistivity_times_mean_free_path_along_best_axis_1e-16_ohm_m2": 25.0, "resistivity_times_mean_free_path_along_worst_axis_1e-16_ohm_m2": 107}, "ground_state": {"method": "r²SCAN", "program": "dft", "energy_above_hull_meV_per_atom": 0, "magnetic_order": "antiferromagnetic"}, "notes_on_the_results": {"notes": ["The plasma frequency is 0.60 eV in the ab plane and 1.98 along c, with a root mean square of 1.24. On their own k-mesh, these sums have 1.74 states per eV and atom at the Fermi level.", "The resistivity times λ is 107 × 10⁻¹⁶ Ω m² in the ab plane and 25.0 along c, with a harmonic mean of 51.1.", "These figures aren't quite converged: between the two densest k-meshes that were used, the lowest, the middle and the highest plasma frequency differ by 0.00, 0.00 and 0.08 eV, and their root mean square by 3%.", "The remaining notes are on the crystal's structure and ground state.", "Learned potentials relaxed some other structures of this formula and put them higher, and DFT didn't calculate them, so one may still be lower.", "Spin–orbit coupling takes the ground state's density of states at the Fermi level from 1.47 to 2.06 per eV per atom. So large a change may come from a sharp peak, and is then unreliable."]}, "run_times": {"this_property": ["r²SCAN single point with band energies, 36 runs (32 atoms, 80 k-points, spin-polarised): from 32 s (bands at 15 k-points) to 6.8 min (bands at 160 k-points) on 16 vCPUs, summing to 3.1 h.", "BoltzTraP2, band interpolation and Boltzmann transport, 7 runs (32 atoms, 146 bands): from 18 s (15 irreducible k-points) to 3.5 min (2,486 irreducible k-points) on 4 vCPUs (AMD EPYC), summing to 6.5 min.", "Together these used 50 vCPU-hours."]}}